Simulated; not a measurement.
{"formula": "Cd2NpMoO8", "space_group": "Cmmm", "property": "magnetic ground state among collinear orders", "method": {"name": "r²SCAN+U (U = 1 eV on Np and 2.7 eV on Mo)", "program": "dft", "known_error": "Our tests don't give its error for the magnetic order of a compound of Np or Pu, and it can choose the wrong order, or give one to a crystal that really has none."}, "notes": ["The moments are spins alone, and a site's is that within a sphere whose radius is about 0.4 of its atom's shortest bond.", "A label such as O1 counts that element's sites, in the structure's order.", "The values with spin–orbit coupling rest on a further run, with no atom moved and the spins started along c. All the others leave it out. A small change in an actinide's spin doesn't show that the coupling matters little.", "The moments on neptunium are the spins alone, without the orbital moment, which opposes the spin and is usually as large or larger. The real moments on neptunium, and their order, may be quite different, or they may vanish.", "With spin–orbit coupling a gap in r²SCAN+U is usually too narrow, so it needn't be nearer the real one than the gap without."], "caution": "Some of these results are doubtful; see the notes after them.", "structure": {"cell": {"a": 6.864, "b": 7.146, "c": 6.528}, "sites": [["Cd", "4k", 0, 0, 0.2618], ["Np", "2b", 0.5, 0, 0], ["Mo", "2c", 0.5, 0, 0.5], ["O", "4g", 0.2213, 0, 0], ["O", "4h", 0.2307, 0, 0.5], ["O", "8n", 0, 0.3233, 0.2689]], "relaxed_in": "r²SCAN+U (U = 1 eV on Np and 2.7 eV on Mo)", "starting_structure": "a calculated one from the Alexandria database"}, "values": {"magnetic_order": "antiferromagnetic", "kind_of_order_is_decided_in_this_method": true, "net_moment_μB_per_formula_unit": 0.0, "site_moments_μB": {"Np": [0.95, -0.95], "O1": [0.05, -0.05]}, "with_spin_orbit": {"sizes_of_spin_moments_μB": {"Np": 0.87}}, "without_it_on_the_same_k_points": {"sizes_of_spin_moments_μB": {"Np": 0.95}}, "list_of_orders": [{"order": "the ground state's order (spins opposed in half of the Np–Np pairs at 4.95 Å and all at 6.53 Å)", "energy_meV_per_magnetic_atom": -1.6}, {"order": "spins opposed in all of the Np–Np pairs at 4.95 Å and all at 6.53 Å", "energy_meV_per_magnetic_atom": -0.9}, {"order": "spins opposed in none of the Np–Np pairs at 4.95 Å and all at 6.53 Å", "energy_meV_per_magnetic_atom": -0.9}, {"order": "spins opposed in half of the Np–Np pairs at 4.95 Å and none at 6.53 Å", "energy_meV_per_magnetic_atom": -0.7}, {"order": "parallel spins", "energy_meV_per_magnetic_atom": 0}]}, "ground_state": {"method": "r²SCAN+U", "program": "dft", "energy_above_hull_meV_per_atom": 78}, "notes_on_the_results": {"notes": ["By their coarse meshes of k-points, the list's energies can be several meV off.", "Spins are opposed in half of the Np–Np pairs at 4.95 Å and in all at 6.53 Å. The spins form alternating (111) layers, 3.9 Å apart.", "This is the lowest state found from seven collinear starts. The list's distances and energies, per Np, are from rougher runs with fewer k-points, on the structure relaxed from parallel spins. With the full k-points, and relaxed only where that promised a gain, this state lies 1.6 meV per Np below parallel spins. Relaxing this order promised next to no gain, so its structure is the one to which the parallel start relaxed. The list leaves out further states, from −0.1 up.", "The electrons with a U may settle in several states, and this is the lowest that a search found in this cell."]}}